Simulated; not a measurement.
{"formula": "Os2As3P", "space_group": "Pm", "property": "band gap", "method": {"name": "HSE06, without phonons or spin–orbit coupling, but for the values that name the coupling", "program": "dft", "known_error": "In our tests on 13 compounds of Ru, Rh or Os without moments, to which it gave under 2.3 eV, HSE06's gap was always wider than the measured one, by 0.35 eV on average."}, "notes": ["HSE06's band edges were sought on its k-mesh, at points where the ground state's bands lie at or near their edges, and where its own levels pointed to a narrower gap. So a place that symmetry doesn't fix is usually taken from those bands, and is only rough.", "The change that spin–orbit coupling makes to the gap is from HSE06 made self-consistent with it.", "Coordinates of k are in the reciprocal axes of the conventional cell."], "values": {"band_gap_eV": 1.23, "gap_type": "indirect", "valence_top_at": "near k = (0, 0.18, 0.5)", "conduction_bottom_at": "near k = (0, 0.2, 0)", "least_direct_gap_eV": 1.63, "least_direct_gap_at": "near k = (0.05, 0.22, −0.26)", "band_gap_with_spin_orbit_eV": 1.1, "least_direct_gap_with_spin_orbit_eV": 1.5}, "structure": {"cell": {"a": 5.345, "b": 3.015, "c": 6.137, "beta": 90.9}, "sites": [["Os", "1a", 0, 0, 0], ["Os", "1b", 0.4817, 0.5, 0.4852], ["As", "1a", 0.1575, 0, 0.629], ["As", "1a", 0.816, 0, 0.3609], ["As", "1b", 0.6492, 0.5, 0.8677], ["P", "1b", 0.3128, 0.5, 0.129]], "relaxed_in": "r²SCAN", "starting_structure": "a calculated one from the Open Quantum Materials Database"}, "ground_state": {"method": "r²SCAN", "program": "dft", "energy_above_hull_meV_per_atom": 11, "band_gap_eV": 0.79, "band_gap_with_spin_orbit_eV": 0.68, "magnetic_order": "none"}, "run_times": {"this_property": ["HSE06 single point with band energies, 2 runs (6 atoms): 12 s (36 k-points, bands at 5 k-points) and 27 s (180 k-points, bands at 11 k-points) on 16 vCPUs (Intel Xeon).", "HSE06+SOC single point with band energies (6 atoms, 36 k-points, bands at 5 k-points): 89 s on 16 vCPUs (Intel Xeon).", "Together these used 34 vCPU-minutes."]}}